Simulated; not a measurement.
{"formula": "La3ONS2", "space_group": "C2/m", "property": "point defect", "of": {"defect": "S on N's site"}, "method": {"name": "HSE06 supercell at one k-point, with the atoms held where r²SCAN left them after a search in PBEsol, and corrected for its size", "program": "VASP 6.6.1, with our DFT code for the band gap and the permittivities, and pydefect 0.10.1 for the correction"}, "notes": ["Charges from +1 to −1 were calculated, in a supercell of 56 atoms whose images lie 10.0 Å apart. There, at one mean-value k-point, away from Γ, VASP relaxed ten defect structures with PBEsol, and then, with r²SCAN, the best at each charge that the defect held. A relaxation stops, often at its first step in the second functional, once it is predicted to gain under 4 meV more in the first or 8 meV in the second, and that gain is counted. One that runs out of steps may have up to 50 meV left. The size correction (after Kumagai and Oba) uses a static permittivity of 15.0 to 19.7 by axis.", "Only the nearest neighbours are listed, so longer bonds may be left out.", "The remaining notes are on the crystal's structure and ground state.", "The gap in r²SCAN is typically 20 to 30% too narrow, by our tests."], "caution": "Some of these results are doubtful; see the notes after them.", "values": {"host_band_gap_eV": 2.93, "stable_charges": [1, 0], "transition_levels": [{"charges": "+1/0", "above_valence_band_eV": 2.88, "below_conduction_band_eV": 0.04, "kind": "shallow donor"}]}, "structure": {"cell": {"a": 15.88, "b": 4.091, "c": 10.07, "beta": 97.78}, "sites": [["La", "4i", 0.0447, 0, 0.2696], ["La", "4i", 0.2014, 0, 0.6706], ["La", "4i", 0.3854, 0, 0.0481], ["O", "4i", 0.4663, 0, 0.8565], ["N", "4i", 0.1013, 0, 0.8105], ["S", "4i", 0.2108, 0, 0.1552], ["S", "4i", 0.369, 0, 0.5235]], "relaxed_in": "r²SCAN", "starting_structure": "a calculated one, made by putting other elements into a structure from the Materials Project or the Crystallography Open Database and relaxing it with the learned potential PET-OMat"}, "ground_state": {"method": "r²SCAN", "program": "our DFT code", "energy_above_hull_meV_per_atom": 4, "magnetic_order": "none"}, "notes_on_the_results": {"notes": ["VASP then ran HSE06 on two of the defect's structures and on the perfect cell, with the atoms held. Those are the states that were stable in r²SCAN or might become so, and the hybrid hasn't tested any other charge. The valence-band top is the perfect cell's highest level, moved by r²SCAN's step from its k-point to the true top, and the gap of 2.9 eV is HSE06's by our DFT code.", "As the Fermi level rises through the gap, the defect's charge goes from +1 to 0. (+1/0) is shallow: no deeper state of its electron was found, and a hydrogen-like model with a calculated band mass of 1 free-electron masses binds it by roughly 0.045 eV. No negative state was found to be stable in the gap.", "Counting from the valence-band top, the study from r²SCAN's energies, in the same gap, has (+1/0) shallow, about 0.045 eV from the conduction-band bottom by a hydrogen-like model.", "At a charge of +1, it has 4 La at 2.65 to 2.78 Å and 2 O at 3.15 Å, where N had 4 La at 2.26 to 2.49 Å and 2 O at 3.04 Å.", "In HSE06 some of the charge is in a band at a charge of 0, so that state is left out.", "Much of the conduction-band bottom lies on La, whose 4f levels r²SCAN misplaces, so the defect's levels are less sure than usual. At a charge of −1 the extra electrons spread widely from each of the search's usual starting structures that settled in PBEsol, whose conduction band lies too low. So four distorted starting structures were relaxed again at a k-point where that band lies 0.07 eV higher. None gave a settled structure with those electrons localised in the gap. A DX centre isn't ruled out.", "These further numbers aren't settled. A state at a charge of 0 isn't counted, since some of the charge is in a band. If it is counted, then by HSE06's own states, at +1 and 0, (+1/0) lies 0.00 eV below the conduction-band bottom. The energy of so spread an electron depends on the cell. At its one k-point, the perfect crystal's lowest empty level lies 0.33 eV above the conduction-band bottom, and the electron gains up to 0.10 eV by exchange with itself.", "A shallow level's depth isn't the hybrid's own, since the model takes its mass and permittivity from the study in r²SCAN. HSE06 often makes so wide a gap too narrow, by a few tenths of an eV or, in the widest, by over 2 eV, so levels may lie further from one edge or both than is given, and one just inside the true gap may be missed."], "on_the_method": {"known_error": "This sort of defect wasn't checked systematically, but donors' levels deeper than 0.1 eV were 0.3 eV from measured ones on average, and anion vacancies' 0.5 eV."}}, "run_times": {"this_property": ["Our DFT code, r²SCAN single point (14 atoms, 36 k-points): 15 s on 4 vCPUs (Intel Xeon).", "Our DFT code, HSE06 single point with band energies (14 atoms, 36 k-points, bands at 3 k-points): 3.4 min on 16 vCPUs (Intel Xeon).", "Our DFT code, r²SCAN single point with band energies (14 atoms, 60 k-points, bands at 4 k-points): 25 s on 4 vCPUs (Intel Xeon).", "Our DFT code, r²SCAN DFPT Γ-point phonons, permittivity and Born charges with their ground state (14 atoms, 60 k-points, further k-points of its own for the field's response): 52 s on 16 vCPUs (AMD EPYC).", "pydefect, finite-size charge corrections, 10 runs: 1 to 3 s each on 4 vCPUs, summing to 20 s.", "Its runs, timed or not, include those on the perfect crystal, and the semilocal search for the defect's structures."]}}